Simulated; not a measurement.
{"formula": "MnTe", "space_group": "Fm-3m", "property": "magnetocrystalline anisotropy and orbital moments", "method": {"name": "r²SCAN with spin–orbit coupling, in the projected form, by second variation", "program": "dft", "known_error": "On insulators with first-row d³ or high-spin d⁵ ions in our tests, it missed the measured anisotropy by up to 0.35 meV per magnetic atom. On eight of those in the DFT code, second variation missed by up to 0.13 meV, which was half of that crystal's measured value, and gave the wrong sign for one with a tiny anisotropy. r²SCAN has no unique form for spins that can tilt. On 60 random magnets with small cells, in the DFT code but with older PAW data and coarser k-meshes, the spin–orbit part in its multicollinear form, which we trust less, differed from the projected form's by a median of 21%, and had the other sign for 6. In the projected form, second variation came within 10% of self-consistent runs for 56 of the 58 of those that had both."}, "notes": ["In the calculated order, spins are opposed in half of the Mn–Mn pairs at 4.10 Å and in all at 5.79 Å. The real crystal's pattern can be another.", "The anisotropy is for 0 K, and includes the dipolar energy. We haven't tested the orbital moments against measurements.", "The remaining notes are on the crystal's structure and ground state.", "A real form can lie above another if it is made at high pressure or temperature. DFT can also misrank two forms, as r²SCAN puts rutile above anatase, and hcp Co above bcc.", "Without a U, the gap in r²SCAN+rVV10 of a compound with moments on an open d shell can be several times too narrow.", "With spin–orbit coupling a gap in r²SCAN+rVV10 is usually too narrow, so it needn't be nearer the real one than the gap without.", "r²SCAN+rVV10 can choose the wrong magnetic order, or give one to a crystal that really has none."], "values": {"anisotropy_constant_MJ_per_m3": -0.65, "anisotropy_energy_meV_per_magnetic_atom": -0.2, "easy_plane_at_right_angles_to": "[1 1 −1]", "direction_is_clear_of_the_known_error": false, "orbital_moments_μB": {"spins along [1 1 −1]": {"Mn": 0.026}, "spins along [1 −1 0]": {"Mn": 0.028}}}, "structure": {"cell": {"a": 5.793}, "sites": [["Mn", "4a", 0, 0, 0], ["Te", "4b", 0.5, 0.5, 0.5]], "relaxed_in": "r²SCAN+rVV10", "starting_structure": "a calculated one from the Materials Project"}, "ground_state": {"method": "r²SCAN+rVV10", "program": "dft", "energy_above_hull_meV_per_atom": 57, "magnetic_order": "antiferromagnetic"}, "notes_on_the_results": {"notes": ["Spin–orbit coupling is added to the collinear state by second variation. In r²SCAN the spin moments within atomic spheres are Mn ±4.39 μB. Without spin–orbit coupling, and on a rough k-mesh, the gap is about 0.8 eV.", "The spins come out lying in the plane at right angles to [1 1 −1]. Along [1 1 −1] they cost 0.197 meV per magnetic atom more, so K = −0.65 MJ/m³, to within about 0.04 from the k-points and their smearing. In our tests on insulators semilocal functionals have missed by as much as this K, so which direction is easiest is in some doubt. The order has less symmetry than the crystal, and this is for the domain whose spins are reversed by the shortest step along [110] and kept by that along [011].", "In meV per magnetic atom, the energy along [1 −1 0] less that along [1 1 −1] is made of −0.079 from spin–orbit coupling in second variation and −0.119 from the dipolar fields between the atoms (without a sample's shape). Half the change in each element's spin–orbit energy is Mn −0.006, Te −0.072. That splits what two elements cause together equally between them, and would add up to the first part if second order were exact.", "Orbital moments are means over a site's atoms, projected on orthogonalised (Löwdin) atomic orbitals, in second variation, and positive where parallel to the atom's spin.", "The dipolar part is summed over the spin density of the run without spin–orbit coupling. It leaves out each atom's field on itself, taking an atom to be all the points that lie nearest to it. With touching spheres as the atoms, it would be −0.118 meV per magnetic atom, in place of −0.119.", "In its projected form, r²SCAN sees the spin density only along the direction that is being tested, so a tilt of the spins away from that direction has no exchange field.", "The finest k-mesh has 1,568 points, with a smearing of 0.05 eV. The directions are compared by their free energies at that smearing. The PAW data and the cutoff, of 528 eV, are the defaults of the DFT code.", "The remaining notes are on the crystal's structure and ground state.", "The crystal lies 57 meV per atom above another structure of this formula, one from our own calculations in space group P4/nmm."]}, "run_times": {"this_property": ["r²SCAN single point (4 atoms, 196 k-points, spin-polarised): 4 s on 4 vCPUs (Intel Xeon).", "NumPy and SciPy, dipolar sum over the spin density: 1 s on 4 vCPUs (Intel Xeon).", "r²SCAN single point with force-theorem magnetic anisotropy, continued from the converged state (4 atoms, 196 k-points, 1,568-point k-mesh for the non-self-consistent bands, spin-polarised): 27 s on 4 vCPUs (Intel Xeon).", "Together these used 2.1 vCPU-minutes."]}}